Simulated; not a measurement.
{"formula": "Ag3HfF7", "space_group": "Cm", "property": "point defect", "of": {"defect": "Sr on Ag's site", "site": ["Ag", "2a", 0, 0, 0]}, "method": {"name": "r²SCAN supercell at one k-point, searched from several starting structures in PBEsol, corrected for its size, and set against HSE06's band edges", "program": "VASP 6.6.1, with our DFT code for the band edges and the permittivity, and pydefect 0.10.1 for the correction"}, "notes": ["Charges from +1 to −1 were calculated, in a supercell of 55 atoms whose images lie 9.6 Å apart. There, at one mean-value k-point, away from Γ, VASP relaxed twelve defect structures with PBEsol, and then, with r²SCAN, the best at each charge that the defect held. A relaxation stops, often at its first step in the second functional, once it is predicted to gain under 4 meV more in the first or 8 meV in the second, and that gain is counted. One that runs out of steps may have up to 50 meV left. The size correction (after Kumagai and Oba) uses a static permittivity of 7 to 35 by axis. Of two sites it is on the one that is lowest at a charge of +1, by 0.00 eV in PBEsol. Its other charges were started only there, and on another site its levels may differ.", "The band edges are HSE06's, by our DFT code, 3.5 eV apart. Aligned by the mean electrostatic potential, HSE06's valence-band top lies 1.05 eV below r²SCAN's, and its conduction-band bottom 0.47 eV above r²SCAN's, whose gap is 1.97 eV with the supercell's settings. These values leave out spin–orbit coupling, which narrows the ground state's gap by 0.09 eV. Unless it is said below, a deep level stays put while those edges move, so its depth changes by that edge's shift.", "Only the nearest neighbours are listed, so longer bonds may be left out.", "The remaining notes are on the crystal's structure and ground state.", "r²SCAN puts Cu's and Ag's filled d levels too high, so such a compound's gap is typically 1 to 2 eV too narrow, and can close."], "caution": "Some of these results are doubtful; see the notes after them.", "values": {"stable_charges": null, "transition_levels": null, "formation_energy_with_fermi_level_at_valence_band_top_eV": null, "formation_energy_with_fermi_level_in_mid_gap_eV": null}, "structure": {"cell": {"a": 7.723, "b": 7.587, "c": 6.26, "beta": 119.99}, "sites": [["Ag", "2a", 0, 0, 0], ["Ag", "4b", 0.0086, 0.2142, 0.6043], ["Hf", "2a", 0.5547, 0, 0.1056], ["F", "2a", 0.3402, 0, 0.2049], ["F", "2a", 0.6288, 0, 0.8291], ["F", "2a", 0.8664, 0, 0.2779], ["F", "4b", 0.1432, 0.2883, 0.3343], ["F", "4b", 0.364, 0.1878, 0.8619]], "relaxed_in": "r²SCAN", "starting_structure": "a calculated one from the Alexandria database"}, "ground_state": {"method": "r²SCAN", "program": "our DFT code", "energy_above_hull_meV_per_atom": 14, "magnetic_order": "none"}, "notes_on_the_results": {"notes": ["The defect's levels aren't settled, since at a charge of 0 and −1 the whole cell rearranged. Started from the same rearrangement, the perfect supercell gains nothing that matters in PBEsol, so the rearrangement is the defect's own, and reaches too far for this cell.", "The study goes on without counting those runs of the defect, so none of the numbers below is settled. That leaves no calculated state at a charge of 0 and −1, though one there may be stable. It may lie far lower, so any formation energy below may be far too high, and any charge beyond those that were calculated is a guess. As the Fermi level rises through the gap, the defect's charge goes from +1 to 0. (+1/0) isn't settled: at a charge of 0, a state that holds its electron may be missing. It isn't known whether the defect can turn negative.", "At a charge of +1, it has 8 F at 2.42 to 2.64 Å, where Ag had 5 F at 2.28 to 2.56 Å, and lies 0.3 Å off the site, and 2 F atoms have moved 0.7 to 0.9 Å off their sites.", "Formation energy, not settled: 0.80 eV with the Fermi level in mid-gap (−0.94 eV at the valence-band top and 2.50 eV or less at the conduction-band bottom), under the conditions of growth that favour the defect most, with chemical potentials, counted from the elements at 0 K, of −8.80 eV for Sr and −0.31 eV for Ag, in equilibrium with solid AgF from our own calculations, solid Ag₂HfF₆ (structure by analogy), solid Ag₅F₄ from our own calculations and solid Sr₅Hf₃F₂₂ (structure by analogy). Where the energy is below zero, the defect would form until it had moved the Fermi level. These energies put the crystal 14 meV per atom above its competing phases of other formulas, which is within the functional's error, so it is taken as level with them, which narrows the chemical potentials' range or fixes them.", "At a charge of 0 and −1 at least one starting structure didn't settle, or rearranged the whole cell, and is left out. Not every starting structure settled in the search for a distortion that traps an electron at a charge of +1, so a lower state at a charge of 0 may have been missed.", "These further numbers aren't settled. A state at a charge of −1 isn't counted, since the whole cell rearranged. If it is counted, then by r²SCAN's own states, at +1 and −1, (+1/−1) lies 0.83 eV below the conduction-band bottom. With a calculated band mass of 0.66 free-electron masses, a hydrogen-like model would bind the electron at a charge of 0 by roughly 0.048 eV."], "on_the_method": {"known_error": "Twenty donors' levels were 0.15 eV from measured ones on average, but the seven deeper than 0.1 eV were 0.4 off and the worst 1.4; formation energies were 0.5 eV off for Schottky and Frenkel pairs, nearly all in halides, and a like calculation of neutral oxygen vacancies was 0.8 eV off."}}, "run_times": {"this_property": ["Our DFT code, r²SCAN single point (11 atoms, 60 k-points): 12 s on 4 vCPUs (AMD EPYC).", "Our DFT code, HSE06 single point with band energies (11 atoms, 60 k-points, bands at 3 k-points): 76 s on 16 vCPUs (AMD EPYC).", "Our DFT code, r²SCAN single point with band energies (11 atoms, 128 k-points, bands at 4 k-points): 19 s on 4 vCPUs (AMD EPYC).", "Our DFT code, r²SCAN DFPT Γ-point phonons, permittivity and Born charges with their ground state (11 atoms, 100 k-points, further k-points of its own for the field's response): 63 s on 16 vCPUs (AMD EPYC).", "pydefect, finite-size charge corrections, 15 runs: 2 to 3 s each on 4 vCPUs, summing to 36 s.", "Its runs, timed or not, include those on the perfect crystal, and any on an element, but not those behind its hull of competing phases."]}}